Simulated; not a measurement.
{"material": "amorphous Si₀.₉Al₀.₁O₁.₉₅ on GaN", "family": "amorphous insulators on GaN and silicon carbide", "design": {"channel": "GaN", "host": "Si", "guest": "Al", "share": 0.1, "nitrogen": 0}, "what": "one periodic stack of amorphous Si₀.₉Al₀.₁O₁.₉₅ and GaN(0001), with two interfaces", "formula": "Al4Ga120H18N120O89Si37", "method": "Quenched from the melt with the learned potential PET-MAD, and partly relaxed in r²SCAN with the channel's inner planes held. The barriers use this stack's line-up, HSE06 edges for the channel, and dielectric-dependent PBE0 edges for the vibrating glass. The channel is two mirrored halves, whose backs are capped with hydrogen and face each other across a gap.", "check_against_measurements": {"summary": "Barriers for holes were compared with 18 photoemission values from three groups, mostly of simple oxides on GaN. A change of insulator within one group's values was 0.63 eV off, against 1.03 eV for predicting no change, but among the metal oxides alone it was hardly better than predicting no change. Barriers for electrons failed the same check (1.6 eV off, no better than no change), and oxynitrides, the interface's own dipole and the other properties are unchecked.", "properties": {"barrier for holes": {"bar": "missed, with an error in a change of 0.63 eV, where 0.5 was allowed and predicting no change gives 1.03", "least_change_taken_as_resolved": "0.65 eV"}}, "failed": {"barrier for electrons": "an error in a change of 1.63 eV, against a bar of 0.50 and 1.60 for predicting no change"}}, "caveats": ["The hybrid's gaps of these glasses can miss those of real films by about 2 eV either way. Silica's is 9.9 eV against a measured 8.9 (Afanas'ev and Stesmans, 2000), and MgO's barriers on GaN are 2.3 eV for holes and 0.1 for electrons, against a measured 1.2 and 2.8 (Supardan and colleagues, 2019)."], "caution": "Some of these results are doubtful; see the notes after them.", "against_photoemission": "This very pair wasn't compared. In the check's SiO₂ on GaN, the barrier for holes is within 0.1 eV of the median of 2 series of measurements (whose values span 1.2 eV). This design may miss by another amount.", "quench_ps": 13.8, "barriers_ev": {"electrons": 3.996, "holes": 2.17}, "r2scan_gap_at_one_k_point_ev": 1.91, "largest_force_left_ev_angstrom": 0.068, "structure_from_learned_potential": {"lattice_angstrom": [[9.567, 5.524, 0.0], [-9.567, 5.524, 0.0], [0.0, 0.0, 47.757]], "sites_fractional": [["Ga", 0.003, 0.5045, 0.5869], ["Ga", 0.1692, 0.8369, 0.5819], ["Ga", 0.0042, 0.0098, 0.5886], ["Ga", 0.1728, 0.3415, 0.5879], ["Ga", 0.3395, 0.6746, 0.5881], ["Ga", 0.3425, 0.1724, 0.5901], ["Ga", 0.5015, 0.5064, 0.5909], ["Ga", 0.6659, 0.8351, 0.5861], ["Ga", 0.5078, 0.0024, 0.5854], ["Ga", 0.6752, 0.3386, 0.5851], ["Ga", 0.833, 0.6794, 0.5902], ["Ga", 0.8386, 0.1713, 0.5848], ["N", 0.1683, 0.67, 0.5739], ["N", 0.3373, 0.0052, 0.5748], ["N", 0.1784, 0.1737, 0.5751], ["N", 0.3378, 0.5074, 0.575], ["N", 0.5015, 0.8356, 0.572], ["N", 0.5048, 0.3375, 0.576], ["N", 0.665, 0.6654, 0.5738], ["N", 0.8361, 0.0031, 0.5735], ["N", 0.6714, 0.1706, 0.5725], ["N", 0.8372, 0.5119, 0.5748], ["N", 0.0045, 0.8419, 0.5749], ["N", 0.005, 0.3395, 0.5726], ["Ga", 0.1672, 0.6656, 0.5326], ["Ga", 0.3349, 0.0024, 0.5328], ["Ga", 0.1687, 0.1678, 0.534], ["Ga", 0.3346, 0.5011, 0.534], ["Ga", 0.5001, 0.8327, 0.5324], ["Ga", 0.4999, 0.3344, 0.5341], ["Ga", 0.6658, 0.6653, 0.5336], ["Ga", 0.8334, 0.9999, 0.5329], ["Ga", 0.6676, 0.167, 0.5321], ["Ga", 0.8342, 0.5027, 0.5336], ["Ga", 0.9985, 0.8341, 0.5331], ["Ga", 0.0012, 0.3342, 0.5326], ["N", 0.0, 0.5, 0.5197], ["N", 0.1667, 0.8333, 0.5197], ["N", 0.0, 0.0, 0.5197], ["N", 0.1667, 0.3333, 0.5197], ["N", 0.3333, 0.6667, 0.5197], ["N", 0.3333, 0.1667, 0.5197], ["N", 0.5, 0.5, 0.5197], ["N", 0.6667, 0.8333, 0.5197], ["N", 0.5, 0.0, 0.5197], ["N", 0.6667, 0.3333, 0.5197], ["N", 0.8333, 0.6667, 0.5197], ["N", 0.8333, 0.1667, 0.5197], ["Ga", 0.0, 0.5, 0.4787], ["Ga", 0.1667, 0.8333, 0.4787], ["Ga", 0.0, 0.0, 0.4787], ["Ga", 0.1667, 0.3333, 0.4787], ["Ga", 0.3333, 0.6667, 0.4787], ["Ga", 0.3333, 0.1667, 0.4787], ["Ga", 0.5, 0.5, 0.4787], ["Ga", 0.6667, 0.8333, 0.4787], ["Ga", 0.5, 0.0, 0.4787], ["Ga", 0.6667, 0.3333, 0.4787], ["Ga", 0.8333, 0.6667, 0.4787], ["Ga", 0.8333, 0.1667, 0.4787], ["N", 0.1667, 0.6667, 0.4653], ["N", 0.3333, 1.0, 0.4653], ["N", 0.1667, 0.1667, 0.4653], ["N", 0.3333, 0.5, 0.4653], ["N", 0.5, 0.8333, 0.4653], ["N", 0.5, 0.3333, 0.4653], ["N", 0.6667, 0.6667, 0.4653], ["N", 0.8333, 1.0, 0.4653], ["N", 0.6667, 0.1667, 0.4653], ["N", 0.8333, 0.5, 0.4653], ["N", 0.0, 0.8333, 0.4653], ["N", 1.0, 0.3333, 0.4653], ["Ga", 0.1667, 0.6667, 0.4244], ["Ga", 0.3333, 1.0, 0.4244], ["Ga", 0.1667, 0.1667, 0.4244], ["Ga", 0.3333, 0.5, 0.4244], ["Ga", 0.5, 0.8333, 0.4244], ["Ga", 0.5, 0.3333, 0.4244], ["Ga", 0.6667, 0.6667, 0.4244], ["Ga", 0.8333, 1.0, 0.4244], ["Ga", 0.6667, 0.1667, 0.4244], ["Ga", 0.8333, 0.5, 0.4244], ["Ga", 0.0, 0.8333, 0.4244], ["Ga", 1.0, 0.3333, 0.4244], ["N", 0.0, 0.5, 0.411], ["N", 0.1667, 0.8333, 0.411], ["N", 0.0, 0.0, 0.411], ["N", 0.1667, 0.3333, 0.411], ["N", 0.3333, 0.6667, 0.411], ["N", 0.3333, 0.1667, 0.411], ["N", 0.5, 0.5, 0.411], ["N", 0.6667, 0.8333, 0.411], ["N", 0.5, 0.0, 0.411], ["N", 0.6667, 0.3333, 0.411], ["N", 0.8333, 0.6667, 0.411], ["N", 0.8333, 0.1667, 0.411], ["Ga", 0.0, 0.5, 0.37], ["Ga", 0.1667, 0.8333, 0.37], ["Ga", 0.0, 0.0, 0.37], ["Ga", 0.1667, 0.3333, 0.37], ["Ga", 0.3333, 0.6667, 0.37], ["Ga", 0.3333, 0.1667, 0.37], ["Ga", 0.5, 0.5, 0.37], ["Ga", 0.6667, 0.8333, 0.37], ["Ga", 0.5, 0.0, 0.37], ["Ga", 0.6667, 0.3333, 0.37], ["Ga", 0.8333, 0.6667, 0.37], ["Ga", 0.8333, 0.1667, 0.37], ["N", 0.1667, 0.6667, 0.3566], ["N", 0.3333, 1.0, 0.3566], ["N", 0.1667, 0.1667, 0.3566], ["N", 0.3333, 0.5, 0.3566], ["N", 0.5, 0.8333, 0.3566], ["N", 0.5, 0.3333, 0.3566], ["N", 0.6667, 0.6667, 0.3566], ["N", 0.8333, 1.0, 0.3566], ["N", 0.6667, 0.1667, 0.3566], ["N", 0.8333, 0.5, 0.3566], ["N", 0.0, 0.8333, 0.3566], ["N", 1.0, 0.3333, 0.3566], ["H", 0.3333, 1.0, 0.3352], ["H", 0.1667, 0.1667, 0.3352], ["H", 0.3333, 0.5, 0.3352], ["H", 0.5, 0.8333, 0.3352], ["H", 0.6667, 0.6667, 0.3352], ["H", 0.6667, 0.1667, 0.3352], ["H", 0.8333, 0.5, 0.3352], ["H", 0.0, 0.8333, 0.3352], ["H", 1.0, 0.3333, 0.3352], ["Ga", 0.9964, 0.4974, 0.0086], ["Ga", 0.1542, 0.8261, 0.0015], ["Ga", 0.9894, 0.9881, 0.9971], ["Ga", 0.1541, 0.3187, 0.9994], ["Ga", 0.3259, 0.6655, 0.9993], ["Ga", 0.3365, 0.1614, 0.9953], ["Ga", 0.483, 0.4868, 0.999], ["Ga", 0.6533, 0.816, 0.9986], ["Ga", 0.497, 0.9928, 0.003], ["Ga", 0.664, 0.3252, 0.0004], ["Ga", 0.8225, 0.6561, 0.9999], ["Ga", 0.8399, 0.1616, 0.0013], ["N", 0.1616, 0.6647, 0.0151], ["N", 0.3249, 0.9921, 0.0133], ["N", 0.1638, 0.1563, 0.0105], ["N", 0.3191, 0.4944, 0.0125], ["N", 0.4941, 0.8234, 0.0142], ["N", 0.4971, 0.3252, 0.0128], ["N", 0.6558, 0.651, 0.0133], ["N", 0.8223, 0.9861, 0.0124], ["N", 0.6711, 0.1628, 0.0135], ["N", 0.8286, 0.4953, 0.0144], ["N", 0.988, 0.8231, 0.0141], ["N", 0.9983, 0.3327, 0.0158], ["Ga", 0.1685, 0.6686, 0.0557], ["Ga", 0.3319, 0.0, 0.0541], ["Ga", 0.1671, 0.1644, 0.0528], ["Ga", 0.3316, 0.4997, 0.0537], ["Ga", 0.4999, 0.8317, 0.0546], ["Ga", 0.4988, 0.3318, 0.0536], ["Ga", 0.6651, 0.6645, 0.054], ["Ga", 0.8317, 0.9968, 0.0537], ["Ga", 0.6679, 0.1668, 0.0545], ["Ga", 0.831, 0.5, 0.0555], ["Ga", 0.9983, 0.8323, 0.0544], ["Ga", 0.0005, 0.3321, 0.0563], ["N", 0.0, 0.5, 0.0678], ["N", 0.1667, 0.8333, 0.0678], ["N", 0.0, 0.0, 0.0678], ["N", 0.1667, 0.3333, 0.0678], ["N", 0.3333, 0.6667, 0.0678], ["N", 0.3333, 0.1667, 0.0678], ["N", 0.5, 0.5, 0.0678], ["N", 0.6667, 0.8333, 0.0678], ["N", 0.5, 0.0, 0.0678], ["N", 0.6667, 0.3333, 0.0678], ["N", 0.8333, 0.6667, 0.0678], ["N", 0.8333, 0.1667, 0.0678], ["Ga", 0.0, 0.5, 0.1088], ["Ga", 0.1667, 0.8333, 0.1088], ["Ga", 0.0, 0.0, 0.1088], ["Ga", 0.1667, 0.3333, 0.1088], ["Ga", 0.3333, 0.6667, 0.1088], ["Ga", 0.3333, 0.1667, 0.1088], ["Ga", 0.5, 0.5, 0.1088], ["Ga", 0.6667, 0.8333, 0.1088], ["Ga", 0.5, 0.0, 0.1088], ["Ga", 0.6667, 0.3333, 0.1088], ["Ga", 0.8333, 0.6667, 0.1088], ["Ga", 0.8333, 0.1667, 0.1088], ["N", 0.1667, 0.6667, 0.1222], ["N", 0.3333, 1.0, 0.1222], ["N", 0.1667, 0.1667, 0.1222], ["N", 0.3333, 0.5, 0.1222], ["N", 0.5, 0.8333, 0.1222], ["N", 0.5, 0.3333, 0.1222], ["N", 0.6667, 0.6667, 0.1222], ["N", 0.8333, 1.0, 0.1222], ["N", 0.6667, 0.1667, 0.1222], ["N", 0.8333, 0.5, 0.1222], ["N", 0.0, 0.8333, 0.1222], ["N", 1.0, 0.3333, 0.1222], ["Ga", 0.1667, 0.6667, 0.1632], ["Ga", 0.3333, 1.0, 0.1632], ["Ga", 0.1667, 0.1667, 0.1632], ["Ga", 0.3333, 0.5, 0.1632], ["Ga", 0.5, 0.8333, 0.1632], ["Ga", 0.5, 0.3333, 0.1632], ["Ga", 0.6667, 0.6667, 0.1632], ["Ga", 0.8333, 1.0, 0.1632], ["Ga", 0.6667, 0.1667, 0.1632], ["Ga", 0.8333, 0.5, 0.1632], ["Ga", 0.0, 0.8333, 0.1632], ["Ga", 1.0, 0.3333, 0.1632], ["N", 0.0, 0.5, 0.1766], ["N", 0.1667, 0.8333, 0.1766], ["N", 0.0, 0.0, 0.1766], ["N", 0.1667, 0.3333, 0.1766], ["N", 0.3333, 0.6667, 0.1766], ["N", 0.3333, 0.1667, 0.1766], ["N", 0.5, 0.5, 0.1766], ["N", 0.6667, 0.8333, 0.1766], ["N", 0.5, 0.0, 0.1766], ["N", 0.6667, 0.3333, 0.1766], ["N", 0.8333, 0.6667, 0.1766], ["N", 0.8333, 0.1667, 0.1766], ["Ga", 0.0, 0.5, 0.2175], ["Ga", 0.1667, 0.8333, 0.2175], ["Ga", 0.0, 0.0, 0.2175], ["Ga", 0.1667, 0.3333, 0.2175], ["Ga", 0.3333, 0.6667, 0.2175], ["Ga", 0.3333, 0.1667, 0.2175], ["Ga", 0.5, 0.5, 0.2175], ["Ga", 0.6667, 0.8333, 0.2175], ["Ga", 0.5, 0.0, 0.2175], ["Ga", 0.6667, 0.3333, 0.2175], ["Ga", 0.8333, 0.6667, 0.2175], ["Ga", 0.8333, 0.1667, 0.2175], ["N", 0.1667, 0.6667, 0.2309], ["N", 0.3333, 1.0, 0.2309], ["N", 0.1667, 0.1667, 0.2309], ["N", 0.3333, 0.5, 0.2309], ["N", 0.5, 0.8333, 0.2309], ["N", 0.5, 0.3333, 0.2309], ["N", 0.6667, 0.6667, 0.2309], ["N", 0.8333, 1.0, 0.2309], ["N", 0.6667, 0.1667, 0.2309], ["N", 0.8333, 0.5, 0.2309], ["N", 0.0, 0.8333, 0.2309], ["N", 1.0, 0.3333, 0.2309], ["H", 0.3333, 1.0, 0.2523], ["H", 0.1667, 0.1667, 0.2523], ["H", 0.3333, 0.5, 0.2523], ["H", 0.5, 0.8333, 0.2523], ["H", 0.6667, 0.6667, 0.2523], ["H", 0.6667, 0.1667, 0.2523], ["H", 0.8333, 0.5, 0.2523], ["H", 0.0, 0.8333, 0.2523], ["H", 1.0, 0.3333, 0.2523], ["O", 0.5091, 0.3554, 0.7297], ["Si", 0.2449, 0.3661, 0.8456], ["Si", 0.1259, 0.0221, 0.7031], ["O", 0.5768, 0.6125, 0.7354], ["O", 0.0036, 0.4371, 0.8827], ["O", 0.126, 0.4053, 0.8365], ["O", 0.7035, 0.4455, 0.7704], ["O", 0.5443, 0.0941, 0.9183], ["O", 0.3306, 0.7098, 0.6247], ["O", 0.2959, 0.8926, 0.9299], ["O", 0.5723, 0.1855, 0.758], ["O", 0.3693, 0.1281, 0.9588], ["O", 0.5335, 0.3405, 0.8136], ["O", 0.3933, 0.5133, 0.8436], ["O", 0.0206, 0.7333, 0.801], ["O", 0.4321, 0.4669, 0.6872], ["O", 0.9662, 0.3546, 0.9346], ["O", 0.0274, 0.1617, 0.9182], ["Al", 0.9558, 0.7908, 0.9449], ["O", 0.8419, 0.7475, 0.6253], ["Si", 0.4196, 0.4095, 0.9342], ["O", 0.9858, 0.2073, 0.6697], ["O", 0.7767, 0.8842, 0.7431], ["O", 0.8724, 0.2109, 0.6244], ["Si", 0.9794, 0.7723, 0.7718], ["O", 0.3877, 0.7429, 0.8218], ["Al", 0.568, 0.2571, 0.6485], ["Si", 0.535, 0.5018, 0.6597], ["Si", 0.1108, 0.5156, 0.8571], ["O", 0.4189, 0.9574, 0.7156], ["O", 0.0098, 0.0627, 0.6245], ["O", 0.3939, 0.1668, 0.6306], ["Si", 0.9732, 0.7144, 0.7126], ["Si", 0.3836, 0.8211, 0.7354], ["Si", 0.1847, 0.0907, 0.7621], ["O", 0.6468, 0.6619, 0.6644], ["O", 0.1508, 0.3377, 0.6254], ["Si", 0.2374, 0.3736, 0.7648], ["O", 0.5411, 0.8453, 0.7339], ["O", 0.5793, 0.4401, 0.9297], ["O", 0.998, 0.0465, 0.7076], ["Si", 0.5481, 0.717, 0.9324], ["O", 0.5069, 0.9925, 0.966], ["O", 0.3705, 0.4084, 0.7844], ["O", 0.0835, 0.8595, 0.6987], ["Si", 0.4621, 0.4678, 0.7202], ["O", 0.9768, 0.4887, 0.6248], ["O", 0.2749, 0.8957, 0.6465], ["Si", 0.9792, 0.8745, 0.8802], ["O", 0.5169, 0.8432, 0.9256], ["O", 0.5162, 0.9931, 0.6229], ["O", 0.9618, 0.7939, 0.9091], ["O", 0.8119, 0.6248, 0.9589], ["Si", 0.6398, 0.1386, 0.7833], ["O", 0.4751, 0.8627, 0.6702], ["Al", 0.8655, 0.0545, 0.6878], ["O", 0.847, 0.893, 0.8705], ["O", 0.3169, 0.1457, 0.7837], ["Si", 0.2053, 0.7402, 0.9438], ["O", 0.6779, 0.7596, 0.9105], ["Si", 0.6638, 0.9147, 0.7572], ["Si", 0.7443, 0.7919, 0.6442], ["Si", 0.9755, 0.4738, 0.9137], ["O", 0.3787, 0.3877, 0.9674], ["O", 0.7966, 0.5334, 0.824], ["O", 0.953, 0.9249, 0.9619], ["Si", 0.6955, 0.8526, 0.8824], ["O", 0.8119, 0.7112, 0.7697], ["O", 0.1911, 0.3002, 0.8759], ["Si", 0.9569, 0.6612, 0.8307], ["O", 0.3042, 0.2691, 0.918], ["O", 0.8283, 0.3395, 0.6703], ["O", 0.2669, 0.678, 0.722], ["O", 0.727, 0.0774, 0.7663], ["Si", 0.1605, 0.185, 0.8995], ["O", 0.0105, 0.404, 0.7139], ["Si", 0.4036, 0.8563, 0.6404], ["O", 0.8221, 0.7041, 0.7146], ["Si", 0.7411, 0.7224, 0.7406], ["O", 0.4905, 0.1093, 0.6724], ["O", 0.4269, 0.5563, 0.9246], ["O", 0.3532, 0.8228, 0.7691], ["Si", 0.8873, 0.4207, 0.7004], ["O", 0.8314, 0.4787, 0.9167], ["O", 0.3046, 0.4284, 0.7324], ["Si", 0.4571, 0.8462, 0.7957], ["O", 0.1158, 0.0343, 0.8849], ["Al", 0.1653, 0.5061, 0.7311], ["O", 0.5871, 0.8255, 0.7854], ["O", 0.7023, 0.3063, 0.6237], ["Si", 0.6343, 0.339, 0.7438], ["O", 0.1342, 0.2063, 0.7647], ["O", 0.7283, 0.2748, 0.8033], ["O", 0.2292, 0.0896, 0.6753], ["Si", 0.6296, 0.0087, 0.9188], ["O", 0.5881, 0.7217, 0.965], ["O", 0.8195, 0.9198, 0.6648], ["Si", 0.8582, 0.3453, 0.6374], ["O", 0.2821, 0.6801, 0.9629], ["O", 0.5251, 0.0126, 0.803], ["Si", 0.4254, 0.035, 0.9436], ["Si", 0.6954, 0.4047, 0.8035], ["O", 0.7697, 0.0855, 0.9391], ["O", 0.4702, 0.4729, 0.6282], ["Si", 0.5381, 0.9973, 0.6911], ["Si", 0.7275, 0.4683, 0.9418], ["O", 0.9852, 0.2003, 0.9721], ["O", 0.0942, 0.7679, 0.9635], ["O", 0.1063, 0.625, 0.9213], ["O", 0.6026, 0.4044, 0.6649], ["O", 0.0227, 0.7098, 0.745], ["Si", 0.4081, 0.6661, 0.8493], ["O", 0.1586, 0.4603, 0.7665], ["O", 0.9536, 0.5859, 0.6939], ["O", 0.7518, 0.3657, 0.7207], ["O", 0.0478, 0.5921, 0.8394], ["O", 0.703, 0.0631, 0.6956], ["Si", 0.3768, 0.2859, 0.8028], ["Si", 0.0187, 0.2003, 0.6379], ["O", 0.562, 0.7632, 0.862], ["O", 0.9828, 0.7792, 0.854], ["O", 0.7062, 0.3489, 0.9635], ["O", 0.0588, 0.9405, 0.7707], ["O", 0.2694, 0.6278, 0.8681], ["O", 0.2663, 0.253, 0.8281], ["Si", 0.3261, 0.0519, 0.6571], ["Si", 0.9367, 0.1966, 0.9393], ["O", 0.6947, 0.9978, 0.8889], ["O", 0.6427, 0.8153, 0.6229], ["O", 0.23, 0.0844, 0.7303]]}, "structure_after_r2scan": {"lattice_angstrom": [[9.567, 5.524, 0.0], [-9.567, 5.524, 0.0], [0.0, 0.0, 47.757]], "sites_fractional": [["Ga", 0.0029, 0.5037, 0.587], ["Ga", 0.1699, 0.8363, 0.5823], ["Ga", 0.0031, 0.0085, 0.5888], ["Ga", 0.1723, 0.3399, 0.588], ["Ga", 0.3392, 0.6732, 0.5881], ["Ga", 0.3423, 0.1715, 0.5898], ["Ga", 0.5015, 0.5049, 0.5904], ["Ga", 0.6665, 0.8348, 0.5867], ["Ga", 0.5078, 0.0011, 0.5857], ["Ga", 0.6752, 0.3384, 0.5851], ["Ga", 0.8348, 0.6804, 0.59], ["Ga", 0.8383, 0.1708, 0.5851], ["N", 0.1685, 0.6691, 0.5739], ["N", 0.3379, 0.0044, 0.5747], ["N", 0.1778, 0.1726, 0.5751], ["N", 0.3373, 0.506, 0.575], ["N", 0.502, 0.8345, 0.5722], ["N", 0.505, 0.3367, 0.5757], ["N", 0.6657, 0.6658, 0.574], ["N", 0.8358, 0.0031, 0.5735], ["N", 0.6716, 0.1703, 0.5728], ["N", 0.8373, 0.5118, 0.5747], ["N", 0.0058, 0.8423, 0.5746], ["N", 0.0047, 0.3386, 0.5728], ["Ga", 0.1672, 0.6656, 0.5327], ["Ga", 0.3349, 0.0022, 0.5329], ["Ga", 0.1685, 0.1677, 0.5341], ["Ga", 0.3343, 0.5009, 0.534], ["Ga", 0.5004, 0.8327, 0.5326], ["Ga", 0.5, 0.3344, 0.534], ["Ga", 0.6659, 0.6656, 0.5337], ["Ga", 0.8333, 0.9999, 0.5331], ["Ga", 0.6676, 0.1669, 0.5323], ["Ga", 0.8343, 0.5029, 0.5336], ["Ga", 0.9989, 0.8344, 0.5332], ["Ga", 0.0012, 0.3341, 0.5327], ["N", 0.0, 0.5, 0.5197], ["N", 0.1667, 0.8333, 0.5197], ["N", 0.0, 0.0, 0.5197], ["N", 0.1667, 0.3333, 0.5197], ["N", 0.3333, 0.6667, 0.5197], ["N", 0.3333, 0.1667, 0.5197], ["N", 0.5, 0.5, 0.5197], ["N", 0.6667, 0.8333, 0.5197], ["N", 0.5, 0.0, 0.5197], ["N", 0.6667, 0.3333, 0.5197], ["N", 0.8333, 0.6667, 0.5197], ["N", 0.8333, 0.1667, 0.5197], ["Ga", 0.0, 0.5, 0.4787], ["Ga", 0.1667, 0.8333, 0.4787], ["Ga", 0.0, 0.0, 0.4787], ["Ga", 0.1667, 0.3333, 0.4787], ["Ga", 0.3333, 0.6667, 0.4787], ["Ga", 0.3333, 0.1667, 0.4787], ["Ga", 0.5, 0.5, 0.4787], ["Ga", 0.6667, 0.8333, 0.4787], ["Ga", 0.5, 0.0, 0.4787], ["Ga", 0.6667, 0.3333, 0.4787], ["Ga", 0.8333, 0.6667, 0.4787], ["Ga", 0.8333, 0.1667, 0.4787], ["N", 0.1667, 0.6667, 0.4653], ["N", 0.3333, 1.0, 0.4653], ["N", 0.1667, 0.1667, 0.4653], ["N", 0.3333, 0.5, 0.4653], ["N", 0.5, 0.8333, 0.4653], ["N", 0.5, 0.3333, 0.4653], ["N", 0.6667, 0.6667, 0.4653], ["N", 0.8333, 1.0, 0.4653], ["N", 0.6667, 0.1667, 0.4653], ["N", 0.8333, 0.5, 0.4653], ["N", 0.0, 0.8333, 0.4653], ["N", 1.0, 0.3333, 0.4653], ["Ga", 0.1667, 0.6667, 0.4244], ["Ga", 0.3333, 1.0, 0.4244], ["Ga", 0.1667, 0.1667, 0.4244], ["Ga", 0.3333, 0.5, 0.4244], ["Ga", 0.5, 0.8333, 0.4244], ["Ga", 0.5, 0.3333, 0.4244], ["Ga", 0.6667, 0.6667, 0.4244], ["Ga", 0.8333, 1.0, 0.4244], ["Ga", 0.6667, 0.1667, 0.4244], ["Ga", 0.8333, 0.5, 0.4244], ["Ga", 0.0, 0.8333, 0.4244], ["Ga", 1.0, 0.3333, 0.4244], ["N", 0.0, 0.5, 0.411], ["N", 0.1667, 0.8333, 0.411], ["N", 0.0, 0.0, 0.411], ["N", 0.1667, 0.3333, 0.411], ["N", 0.3333, 0.6667, 0.411], ["N", 0.3333, 0.1667, 0.411], ["N", 0.5, 0.5, 0.411], ["N", 0.6667, 0.8333, 0.411], ["N", 0.5, 0.0, 0.411], ["N", 0.6667, 0.3333, 0.411], ["N", 0.8333, 0.6667, 0.411], ["N", 0.8333, 0.1667, 0.411], ["Ga", 0.0, 0.5, 0.37], ["Ga", 0.1667, 0.8333, 0.37], ["Ga", 0.0, 0.0, 0.37], ["Ga", 0.1667, 0.3333, 0.37], ["Ga", 0.3333, 0.6667, 0.37], ["Ga", 0.3333, 0.1667, 0.37], ["Ga", 0.5, 0.5, 0.37], ["Ga", 0.6667, 0.8333, 0.37], ["Ga", 0.5, 0.0, 0.37], ["Ga", 0.6667, 0.3333, 0.37], ["Ga", 0.8333, 0.6667, 0.37], ["Ga", 0.8333, 0.1667, 0.37], ["N", 0.1667, 0.6667, 0.3566], ["N", 0.3333, 1.0, 0.3566], ["N", 0.1667, 0.1667, 0.3566], ["N", 0.3333, 0.5, 0.3566], ["N", 0.5, 0.8333, 0.3566], ["N", 0.5, 0.3333, 0.3566], ["N", 0.6667, 0.6667, 0.3566], ["N", 0.8333, 1.0, 0.3566], ["N", 0.6667, 0.1667, 0.3566], ["N", 0.8333, 0.5, 0.3566], ["N", 0.0, 0.8333, 0.3566], ["N", 1.0, 0.3333, 0.3566], ["H", 0.3333, 1.0, 0.3352], ["H", 0.1667, 0.1667, 0.3352], ["H", 0.3333, 0.5, 0.3352], ["H", 0.5, 0.8333, 0.3352], ["H", 0.6667, 0.6667, 0.3352], ["H", 0.6667, 0.1667, 0.3352], ["H", 0.8333, 0.5, 0.3352], ["H", 0.0, 0.8333, 0.3352], ["H", 1.0, 0.3333, 0.3352], ["Ga", 0.9974, 0.4986, 0.0081], ["Ga", 0.1556, 0.8274, 0.0017], ["Ga", 0.9914, 0.9898, 0.9975], ["Ga", 0.1553, 0.3205, 0.9987], ["Ga", 0.3271, 0.6669, 0.9992], ["Ga", 0.3382, 0.1624, 0.9954], ["Ga", 0.4838, 0.4878, 0.9988], ["Ga", 0.6552, 0.8177, 0.9983], ["Ga", 0.4989, 0.9945, 0.003], ["Ga", 0.6659, 0.3274, 0.0004], ["Ga", 0.8243, 0.6578, 0.9999], ["Ga", 0.8416, 0.1641, 0.0006], ["N", 0.1628, 0.6658, 0.0151], ["N", 0.3267, 0.9933, 0.0134], ["N", 0.1655, 0.1584, 0.0105], ["N", 0.3203, 0.4956, 0.0123], ["N", 0.4959, 0.8249, 0.0141], ["N", 0.4982, 0.3265, 0.0128], ["N", 0.6572, 0.6525, 0.0131], ["N", 0.8242, 0.9892, 0.0122], ["N", 0.6726, 0.1647, 0.0134], ["N", 0.8301, 0.4973, 0.0145], ["N", 0.9895, 0.8243, 0.0142], ["N", 0.9993, 0.3337, 0.0157], ["Ga", 0.1685, 0.6686, 0.0556], ["Ga", 0.3321, 0.0002, 0.054], ["Ga", 0.1674, 0.1648, 0.0527], ["Ga", 0.3314, 0.4997, 0.0535], ["Ga", 0.5, 0.8318, 0.0544], ["Ga", 0.4989, 0.332, 0.0536], ["Ga", 0.6652, 0.6646, 0.0539], ["Ga", 0.8317, 0.9974, 0.0535], ["Ga", 0.6683, 0.1671, 0.0543], ["Ga", 0.8312, 0.5003, 0.0554], ["Ga", 0.9983, 0.8324, 0.0544], ["Ga", 0.0005, 0.3322, 0.056], ["N", 0.0, 0.5, 0.0678], ["N", 0.1667, 0.8333, 0.0678], ["N", 0.0, 0.0, 0.0678], ["N", 0.1667, 0.3333, 0.0678], ["N", 0.3333, 0.6667, 0.0678], ["N", 0.3333, 0.1667, 0.0678], ["N", 0.5, 0.5, 0.0678], ["N", 0.6667, 0.8333, 0.0678], ["N", 0.5, 0.0, 0.0678], ["N", 0.6667, 0.3333, 0.0678], ["N", 0.8333, 0.6667, 0.0678], ["N", 0.8333, 0.1667, 0.0678], ["Ga", 0.0, 0.5, 0.1088], ["Ga", 0.1667, 0.8333, 0.1088], ["Ga", 0.0, 0.0, 0.1088], ["Ga", 0.1667, 0.3333, 0.1088], ["Ga", 0.3333, 0.6667, 0.1088], ["Ga", 0.3333, 0.1667, 0.1088], ["Ga", 0.5, 0.5, 0.1088], ["Ga", 0.6667, 0.8333, 0.1088], ["Ga", 0.5, 0.0, 0.1088], ["Ga", 0.6667, 0.3333, 0.1088], ["Ga", 0.8333, 0.6667, 0.1088], ["Ga", 0.8333, 0.1667, 0.1088], ["N", 0.1667, 0.6667, 0.1222], ["N", 0.3333, 1.0, 0.1222], ["N", 0.1667, 0.1667, 0.1222], ["N", 0.3333, 0.5, 0.1222], ["N", 0.5, 0.8333, 0.1222], ["N", 0.5, 0.3333, 0.1222], ["N", 0.6667, 0.6667, 0.1222], ["N", 0.8333, 1.0, 0.1222], ["N", 0.6667, 0.1667, 0.1222], ["N", 0.8333, 0.5, 0.1222], ["N", 0.0, 0.8333, 0.1222], ["N", 1.0, 0.3333, 0.1222], ["Ga", 0.1667, 0.6667, 0.1632], ["Ga", 0.3333, 1.0, 0.1632], ["Ga", 0.1667, 0.1667, 0.1632], ["Ga", 0.3333, 0.5, 0.1632], ["Ga", 0.5, 0.8333, 0.1632], ["Ga", 0.5, 0.3333, 0.1632], ["Ga", 0.6667, 0.6667, 0.1632], ["Ga", 0.8333, 1.0, 0.1632], ["Ga", 0.6667, 0.1667, 0.1632], ["Ga", 0.8333, 0.5, 0.1632], ["Ga", 0.0, 0.8333, 0.1632], ["Ga", 1.0, 0.3333, 0.1632], ["N", 0.0, 0.5, 0.1766], ["N", 0.1667, 0.8333, 0.1766], ["N", 0.0, 0.0, 0.1766], ["N", 0.1667, 0.3333, 0.1766], ["N", 0.3333, 0.6667, 0.1766], ["N", 0.3333, 0.1667, 0.1766], ["N", 0.5, 0.5, 0.1766], ["N", 0.6667, 0.8333, 0.1766], ["N", 0.5, 0.0, 0.1766], ["N", 0.6667, 0.3333, 0.1766], ["N", 0.8333, 0.6667, 0.1766], ["N", 0.8333, 0.1667, 0.1766], ["Ga", 0.0, 0.5, 0.2175], ["Ga", 0.1667, 0.8333, 0.2175], ["Ga", 0.0, 0.0, 0.2175], ["Ga", 0.1667, 0.3333, 0.2175], ["Ga", 0.3333, 0.6667, 0.2175], ["Ga", 0.3333, 0.1667, 0.2175], ["Ga", 0.5, 0.5, 0.2175], ["Ga", 0.6667, 0.8333, 0.2175], ["Ga", 0.5, 0.0, 0.2175], ["Ga", 0.6667, 0.3333, 0.2175], ["Ga", 0.8333, 0.6667, 0.2175], ["Ga", 0.8333, 0.1667, 0.2175], ["N", 0.1667, 0.6667, 0.2309], ["N", 0.3333, 1.0, 0.2309], ["N", 0.1667, 0.1667, 0.2309], ["N", 0.3333, 0.5, 0.2309], ["N", 0.5, 0.8333, 0.2309], ["N", 0.5, 0.3333, 0.2309], ["N", 0.6667, 0.6667, 0.2309], ["N", 0.8333, 1.0, 0.2309], ["N", 0.6667, 0.1667, 0.2309], ["N", 0.8333, 0.5, 0.2309], ["N", 0.0, 0.8333, 0.2309], ["N", 1.0, 0.3333, 0.2309], ["H", 0.3333, 1.0, 0.2523], ["H", 0.1667, 0.1667, 0.2523], ["H", 0.3333, 0.5, 0.2523], ["H", 0.5, 0.8333, 0.2523], ["H", 0.6667, 0.6667, 0.2523], ["H", 0.6667, 0.1667, 0.2523], ["H", 0.8333, 0.5, 0.2523], ["H", 0.0, 0.8333, 0.2523], ["H", 1.0, 0.3333, 0.2523], ["O", 0.5054, 0.366, 0.7288], ["Si", 0.2491, 0.3747, 0.8457], ["Si", 0.1297, 0.0292, 0.7029], ["O", 0.5769, 0.6241, 0.7342], ["O", 0.0042, 0.4551, 0.8801], ["O", 0.1309, 0.4132, 0.836], ["O", 0.7012, 0.4575, 0.7691], ["O", 0.5499, 0.0981, 0.9185], ["O", 0.3315, 0.7089, 0.6248], ["O", 0.3004, 0.8964, 0.9299], ["O", 0.5665, 0.1957, 0.7572], ["O", 0.3737, 0.1313, 0.9589], ["O", 0.5363, 0.3514, 0.8129], ["O", 0.3971, 0.5227, 0.8445], ["O", 0.0172, 0.7544, 0.8011], ["O", 0.4316, 0.481, 0.6862], ["O", 0.9736, 0.3578, 0.9314], ["O", 0.0309, 0.16, 0.9179], ["Al", 0.9581, 0.7954, 0.9451], ["O", 0.8513, 0.758, 0.6244], ["Si", 0.4228, 0.4129, 0.9339], ["O", 0.983, 0.2081, 0.6697], ["O", 0.774, 0.8955, 0.7396], ["O", 0.8712, 0.2143, 0.6247], ["Si", 0.9772, 0.789, 0.7714], ["O", 0.3973, 0.753, 0.8208], ["Al", 0.5659, 0.2585, 0.6485], ["Si", 0.535, 0.5043, 0.6595], ["Si", 0.1149, 0.528, 0.8547], ["O", 0.4161, 0.9646, 0.7151], ["O", 0.005, 0.0642, 0.6244], ["O", 0.3936, 0.1668, 0.63], ["Si", 0.9749, 0.7223, 0.7129], ["Si", 0.3785, 0.8274, 0.7348], ["Si", 0.1877, 0.1043, 0.7611], ["O", 0.6577, 0.6604, 0.6632], ["O", 0.1505, 0.3384, 0.6255], ["Si", 0.2408, 0.3878, 0.7645], ["O", 0.5349, 0.849, 0.7322], ["O", 0.5827, 0.4432, 0.9298], ["O", 0.0034, 0.0553, 0.7077], ["Si", 0.5529, 0.7205, 0.932], ["O", 0.5104, 0.9955, 0.9661], ["O", 0.3738, 0.4215, 0.784], ["O", 0.0866, 0.8661, 0.6987], ["Si", 0.4608, 0.4801, 0.7192], ["O", 0.9767, 0.491, 0.6248], ["O", 0.2727, 0.8955, 0.6458], ["Si", 0.9841, 0.878, 0.88], ["O", 0.5232, 0.8481, 0.9256], ["O", 0.5157, 0.9912, 0.623], ["O", 0.9676, 0.8022, 0.9095], ["O", 0.8155, 0.6278, 0.9589], ["Si", 0.6387, 0.1486, 0.7814], ["O", 0.4699, 0.8613, 0.6707], ["Al", 0.8656, 0.0558, 0.6884], ["O", 0.8513, 0.8952, 0.8701], ["O", 0.3187, 0.1581, 0.7829], ["Si", 0.2074, 0.7444, 0.9437], ["O", 0.6814, 0.7618, 0.91], ["Si", 0.6617, 0.9246, 0.7546], ["Si", 0.7523, 0.7965, 0.6444], ["Si", 0.9789, 0.4802, 0.912], ["O", 0.3818, 0.3914, 0.967], ["O", 0.7998, 0.5411, 0.8229], ["O", 0.9519, 0.9268, 0.9624], ["Si", 0.7007, 0.8573, 0.8822], ["O", 0.8101, 0.7286, 0.7688], ["O", 0.1931, 0.3055, 0.8758], ["Si", 0.9595, 0.6688, 0.8296], ["O", 0.3084, 0.2726, 0.9175], ["O", 0.8299, 0.3467, 0.6705], ["O", 0.2586, 0.6856, 0.7217], ["O", 0.7225, 0.0873, 0.7632], ["Si", 0.1647, 0.1886, 0.8988], ["O", 0.0063, 0.4056, 0.7149], ["Si", 0.4018, 0.8553, 0.6405], ["O", 0.8231, 0.7104, 0.714], ["Si", 0.741, 0.7339, 0.739], ["O", 0.4898, 0.1086, 0.6715], ["O", 0.4305, 0.5601, 0.9244], ["O", 0.3536, 0.8305, 0.7687], ["Si", 0.8868, 0.4264, 0.7009], ["O", 0.8335, 0.4813, 0.9165], ["O", 0.3051, 0.4434, 0.7318], ["Si", 0.4616, 0.8564, 0.7946], ["O", 0.1214, 0.0386, 0.884], ["Al", 0.1628, 0.5139, 0.7312], ["O", 0.5908, 0.8371, 0.7833], ["O", 0.7015, 0.3101, 0.6241], ["Si", 0.6302, 0.349, 0.7429], ["O", 0.1391, 0.2209, 0.7635], ["O", 0.7304, 0.2853, 0.8011], ["O", 0.2306, 0.0933, 0.6746], ["Si", 0.6361, 0.0135, 0.919], ["O", 0.5932, 0.7254, 0.9646], ["O", 0.8236, 0.9182, 0.6665], ["Si", 0.8576, 0.3491, 0.6377], ["O", 0.2835, 0.6837, 0.963], ["O", 0.5285, 0.0227, 0.8017], ["Si", 0.43, 0.0385, 0.9436], ["Si", 0.697, 0.4146, 0.8021], ["O", 0.775, 0.0917, 0.9398], ["O", 0.4732, 0.4756, 0.6277], ["Si", 0.5365, 0.9982, 0.691], ["Si", 0.7312, 0.4715, 0.9417], ["O", 0.9923, 0.211, 0.9712], ["O", 0.0977, 0.7738, 0.9635], ["O", 0.1077, 0.6294, 0.9214], ["O", 0.5924, 0.3995, 0.6661], ["O", 0.0218, 0.7222, 0.7456], ["Si", 0.4126, 0.6766, 0.8487], ["O", 0.1609, 0.4732, 0.7668], ["O", 0.9575, 0.5926, 0.6949], ["O", 0.7479, 0.3729, 0.7201], ["O", 0.0553, 0.6003, 0.8347], ["O", 0.7018, 0.0645, 0.695], ["Si", 0.3798, 0.2977, 0.8021], ["Si", 0.0168, 0.2025, 0.6381], ["O", 0.5651, 0.7736, 0.8621], ["O", 0.9868, 0.7768, 0.8552], ["O", 0.711, 0.3532, 0.9636], ["O", 0.0579, 0.9567, 0.7698], ["O", 0.2715, 0.6407, 0.8666], ["O", 0.2709, 0.2641, 0.8276], ["Si", 0.3254, 0.0518, 0.6566], ["Si", 0.9429, 0.2016, 0.9384], ["O", 0.7047, 0.0042, 0.8896], ["O", 0.6511, 0.8238, 0.6237], ["O", 0.2353, 0.0941, 0.7297]]}, "definitions": "The barrier for holes is the channel's valence edge less the insulator's, and that for electrons is the insulator's conduction edge less the channel's. By our own rule, the glass's valence edge passes over one filled level for every 20 anions, which in oxides usually puts it 0.2 to 0.7 eV under the highest, and with nitrogen can put it further. Its conduction edge passes over up to as many empty levels that are spread over fewer than ten atoms.", "notes_on_the_results": {"known_limit": "Against 12 measured cases on GaN and SiC, ten of this method's conduction edges were within about 0.8 eV, as often high as low. MgO's was about 3 eV too low, and that of an oxide of Al and Ti 1.5 eV too high. So a change in the barrier for electrons between insulators was no better than predicting none. "}, "run_times": ["r²SCAN and HSE06 on the channel's crystal (4 atoms): 11 s on 16 vCPUs (Intel Xeon).", "melt, quench and vibrations of the glass with PET-MAD, 6 runs (118 atoms): 2,426 to 2,746 s each on 4 vCPUs (AMD EPYC).", "r²SCAN relaxation of the glass in the DFT code, 6 runs (118 atoms): 82 to 181 s each on 16 vCPUs (AMD EPYC, Intel Xeon).", "levels of the glass in the DFT code, once with HSE06 and twice with dielectric-dependent PBE0, 6 runs (118 atoms): 219 to 574 s each on 16 vCPUs (AMD EPYC, Intel Xeon).", "melt and quench of the insulator on the channel with PET-MAD, 10 runs (298 atoms): 605 to 1,744 s each on 16 vCPUs (AMD EPYC, Intel Xeon).", "r²SCAN relaxation of the stack in the DFT code, 10 runs (388 atoms): 229 to 1,072 s each on 16 vCPUs (AMD EPYC, Intel Xeon)."]}